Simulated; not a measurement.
{"formula": "Ca2Mg5Si8O22(OH)2", "space_group": "C2/m", "property": "electric field gradients and quadrupole couplings", "method": {"name": "r²SCAN", "program": "dft", "known_error": "In our tests on 74 crystals, 83 quadrupole couplings of various elements lay typically 10% from the measured ones, and within 25% four times in five, though small ones can be far off."}, "notes": ["The gradients are for atoms at rest. Vzz is the tensor's principal value of largest size. A coupling is the size of eQVzz/h, for the isotope's tabulated quadrupole moment Q (Stone, IAEA, INDC(NDS)-0833, 2021). A site's number counts its element's sites in the structure's order.", "Our tests had no ²H. Where water or a CH₃, NH₃ or NH₄ group turns, a measured coupling is an average, and can be far smaller.", "The remaining notes are on the crystal's structure and ground state.", "The gap in r²SCAN is typically 20 to 30% too narrow, by our tests."], "caution": "Some of these results are doubtful; see the notes after them.", "values": {"sites": {"Ca": {"Vzz_1e21_V_per_m2": 4.4, "asymmetry": 0.97, "isotope": "43Ca", "quadrupole_coupling_size_MHz": 4.34, "highest_NQR_line_MHz": 0.835}, "Mg1": {"Vzz_1e21_V_per_m2": 0.78, "asymmetry": 0.31, "Vzz_axis": "at 80° to its shortest bond (to O)", "isotope": "25Mg", "quadrupole_coupling_size_MHz": 3.77, "highest_NQR_line_MHz": 1.11}, "Mg2": {"Vzz_1e21_V_per_m2": 0.45, "asymmetry": 0.04, "Vzz_axis": "at 59° to its shortest bond (to O)", "isotope": "25Mg", "quadrupole_coupling_size_MHz": 2.16, "highest_NQR_line_MHz": 0.649}, "Mg3": {"Vzz_1e21_V_per_m2": 0.34, "asymmetry": 0.04, "Vzz_axis": "along c", "isotope": "25Mg", "quadrupole_coupling_size_MHz": 1.66, "highest_NQR_line_MHz": 0.497}, "H": {"Vzz_1e21_V_per_m2": 4.58, "asymmetry": 0.0, "isotope": "2H", "quadrupole_coupling_size_MHz": 0.317, "highest_NQR_line_MHz": 0.238}, "Si1": {"Vzz_1e21_V_per_m2": -4.31, "asymmetry": 0.39}, "Si2": {"Vzz_1e21_V_per_m2": -1.24, "asymmetry": 0.51}, "O1": {"Vzz_1e21_V_per_m2": 13.7, "asymmetry": 0.02, "isotope": "17O", "quadrupole_coupling_size_MHz": 8.48, "highest_NQR_line_MHz": 2.54}, "O2": {"Vzz_1e21_V_per_m2": 8.73, "asymmetry": 0.13, "isotope": "17O", "quadrupole_coupling_size_MHz": 5.4, "highest_NQR_line_MHz": 1.62}, "O3": {"Vzz_1e21_V_per_m2": 4.64, "asymmetry": 0.03, "isotope": "17O", "quadrupole_coupling_size_MHz": 2.87, "highest_NQR_line_MHz": 0.861}, "O4": {"Vzz_1e21_V_per_m2": 5.13, "asymmetry": 0.29, "isotope": "17O", "quadrupole_coupling_size_MHz": 3.18, "highest_NQR_line_MHz": 0.938}, "O5": {"Vzz_1e21_V_per_m2": 5.05, "asymmetry": 0.1, "isotope": "17O", "quadrupole_coupling_size_MHz": 3.13, "highest_NQR_line_MHz": 0.936}, "O6": {"Vzz_1e21_V_per_m2": 8.38, "asymmetry": 0.43, "isotope": "17O", "quadrupole_coupling_size_MHz": 5.19, "highest_NQR_line_MHz": 1.5}, "O7": {"Vzz_1e21_V_per_m2": 8.34, "asymmetry": 0.19, "isotope": "17O", "quadrupole_coupling_size_MHz": 5.16, "highest_NQR_line_MHz": 1.54}}}, "structure": {"cell": {"a": 9.849, "b": 18.033, "c": 5.28, "beta": 104.69}, "sites": [["Ca", "4g", 0, 0.2779, 0], ["Mg", "2c", 0, 0, 0.5], ["Mg", "4g", 0, 0.0878, 0], ["Mg", "4h", 0, 0.1764, 0.5], ["H", "4i", 0.2108, 0, 0.2658], ["Si", "8j", 0.212, 0.3285, 0.6962], ["Si", "8j", 0.2203, 0.4158, 0.2039], ["O", "4i", 0.1101, 0, 0.2154], ["O", "4i", 0.3368, 0, 0.7901], ["O", "8j", 0.1114, 0.0861, 0.7175], ["O", "8j", 0.1184, 0.1715, 0.2239], ["O", "8j", 0.1345, 0.2517, 0.7083], ["O", "8j", 0.154, 0.3653, 0.4004], ["O", "8j", 0.1566, 0.3815, 0.9109]], "relaxed_in": "r²SCAN", "starting_structure": "a measured one from the Crystallography Open Database"}, "ground_state": {"method": "r²SCAN", "program": "dft", "energy_above_hull_meV_per_atom": 0, "magnetic_order": "none"}, "notes_on_the_results": {"notes": ["Where the asymmetry is near 1, Vzz's sign and axis say little."]}, "run_times": {"this_property": ["r²SCAN single point with electric field gradients (41 atoms, 105 k-points): 15 s on 16 vCPUs (AMD EPYC)."]}}